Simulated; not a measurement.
{"formula": "Mg2Pd5In", "space_group": "Pbam", "property": "electric field gradients and quadrupole couplings", "method": {"name": "r²SCAN", "program": "our DFT code", "known_error": "In our tests on 74 crystals, 83 quadrupole couplings of various elements lay typically 10% from the measured ones, and within 25% four times in five, though small ones can be far off."}, "notes": ["The gradients are for atoms at rest. Vzz is the tensor's principal value of largest size. A coupling is the size of eQVzz/h, for the isotope's tabulated quadrupole moment Q (Stone, IAEA, INDC(NDS)-0833, 2021). A site's number counts its element's sites in the structure's order.", "Spin–orbit coupling is left out, which can move the gradients at and beside In. In our tests it moved some heavy elements' by next to nothing, and Bi's in Bi₂Se₃ by over half."], "caution": "Some of these results are doubtful; see the notes after them.", "structure": {"cell": {"a": 5.547, "b": 10.949, "c": 4.164}, "sites": [["Mg", "4g", 0.1846, 0.1394, 0], ["Pd", "2b", 0, 0, 0.5], ["Pd", "4g", 0.2039, 0.3846, 0], ["Pd", "4h", 0.0655, 0.7464, 0.5], ["In", "2d", 0, 0.5, 0.5]], "relaxed_in": "r²SCAN", "starting_structure": "a calculated one from the Alexandria database"}, "values": {"sites": {"Mg": {"Vzz_1e21_V_per_m2": -0.31, "asymmetry": 0.71, "isotope": "25Mg", "quadrupole_coupling_size_MHz": 1.49, "highest_NQR_line_MHz": 0.413}, "Pd1": {"Vzz_1e21_V_per_m2": -5.87, "asymmetry": 0.77, "isotope": "105Pd", "quadrupole_coupling_size_MHz": 93.7, "highest_NQR_line_MHz": 25.7}, "Pd2": {"Vzz_1e21_V_per_m2": -5.1, "asymmetry": 0.52, "isotope": "105Pd", "quadrupole_coupling_size_MHz": 81.4, "highest_NQR_line_MHz": 23.3}, "Pd3": {"Vzz_1e21_V_per_m2": -5.23, "asymmetry": 0.05, "isotope": "105Pd", "quadrupole_coupling_size_MHz": 83.4, "highest_NQR_line_MHz": 25.0}, "In": {"Vzz_1e21_V_per_m2": 5.45, "asymmetry": 0.9, "Vzz_axis": "at 85° to its shortest bond (to Pd)", "isotope": "115In", "quadrupole_coupling_size_MHz": 102, "highest_NQR_line_MHz": 15.8}}}, "ground_state": {"method": "r²SCAN", "program": "our DFT code", "energy_above_hull_meV_per_atom": 0, "magnetic_order": "none"}, "notes_on_the_results": {"notes": ["By Löwdin's projections, In's p orbital along the axis of Vzz holds 0.83 electrons, and the two across it 0.84 each on average. These counts move charge from anions to cations, so they compare only between sites with like neighbours, and to about 0.03 electron. In our tests an imbalance of under 0.2 electron followed the gradient poorly.", "The gradient at Pd1, Pd2 and Pd3 is what is left of large parts that cancel. In our repeats of gradients over 0.3 × 10²¹ V/m² that passed our other checks, our DFT code's and VASP's sizes differed by over a quarter at 3 of 36 sites of Pd and 12 of 55 of Pt.", "At Mg, Pd1, Pd2 and Pd3, a coarser mesh of k-points may change the gradient by up to a quarter, or by 0.04 × 10²¹ V/m² where it is small.", "Where the asymmetry is near 1, Vzz's sign and axis say little."]}, "run_times": {"this_property": ["Our DFT code, r²SCAN single point with electric field gradients, 2 runs (16 atoms): 19 s (378 k-points) and 22 s (704 k-points) on 16 vCPUs (AMD EPYC).", "Our DFT code, r²SCAN single point (16 atoms, 378 k-points): 24 s on 16 vCPUs (AMD EPYC).", "Together these used 17 vCPU-minutes."]}}